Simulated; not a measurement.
{"formula": "Mg2Cd3TeS4", "space_group": "I-4m2", "property": "self-trapping of a carrier as a small polaron", "of": {"carrier": "electron"}, "method": {"name": "r²SCAN+rVV10 supercell at one k-point, searched from several distortions in PBEsol, with the carrier's self-interaction avoided by taking its energy from an orbital of the distorted, neutral cell and its forces from a run with a twentieth of it", "program": "VASP 6.6.1, with our DFT code for the permittivities", "known_error": "In 34 cases in oxides and halides, of which only three were free holes, it agreed with measurement on whether a carrier traps itself."}, "notes": ["A starting distortion around a single atom was calculated for Cd, and for no other element.", "Only a few of the crystal's bonds and sites were distorted, so a trap elsewhere isn't ruled out.", "The values leave out spin–orbit coupling.", "The remaining notes are on the crystal's structure and ground state.", "The gap in r²SCAN+rVV10 is typically 20 to 30% too narrow, by our tests."], "structure": {"cell": {"a": 4.211, "c": 28.906}, "sites": [["Mg", "4e", 0, 0, 0.4066], ["Cd", "2a", 0, 0, 0], ["Cd", "4e", 0, 0, 0.1875], ["Te", "2c", 0, 0.5, 0.25], ["S", "4f", 0, 0.5, 0.0495], ["S", "4f", 0, 0.5, 0.6375]], "relaxed_in": "r²SCAN+rVV10", "starting_structure": "a calculated one, made by putting other elements into a structure from the Materials Project or the Crystallography Open Database and relaxing it with the learned potential PET-OMat"}, "values": {"trapping_energy_eV": 0.0}, "ground_state": {"method": "r²SCAN+rVV10", "program": "our DFT code", "energy_above_hull_meV_per_atom": 51, "magnetic_order": "none"}, "notes_on_the_results": {"notes": ["The supercell has 90 atoms, and its images lie 12.6 Å apart. In that cell, at one mean-value k-point, away from Γ, VASP relaxed three starting distortions with PBEsol, in which none bound the electron, and then the likeliest of them with r²SCAN+rVV10. In r²SCAN+rVV10, at that k-point, the undistorted cell's lowest empty orbital is 44% on S, 42% on Cd and 11% on Te, counting only what lies within spheres about the atoms, which would miss much of it if it is s-like.", "No self-trapped electron was found. From the likeliest starting structure it spread too far to count as localised in both functionals, even when the forces that it exerts on the atoms were artificially increased. So the trapping energy is given as 0. A large polaron, wider than the cell, isn't ruled out."]}, "run_times": {"this_property": ["Our DFT code, r²SCAN single point, 2 runs (10 atoms): 8 s (49 k-points) and 33 s (243 k-points) on 4 vCPUs (Intel Xeon).", "Our DFT code, r²SCAN single point with band energies, 2 runs (10 atoms, 49 k-points): 5 s (bands at 8 k-points) and 15 s (bands at 34 k-points) on 4 vCPUs (AMD EPYC).", "Our DFT code, r²SCAN DFPT Γ-point phonons, permittivity and Born charges with their ground state (10 atoms, 81 k-points, 200-point k-mesh for the density and further k-points of its own for the field's response): 67 s on 16 vCPUs (AMD EPYC).", "pydefect, finite-size charge corrections: 3 s on 4 vCPUs (AMD EPYC)."]}}